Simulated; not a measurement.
{"formula": "RbMoCl6", "space_group": "Cm", "property": "refractive index and optical absorption", "method": {"name": "r²SCAN+U+rVV10 by independent particles, moved to HSE06's gap, without excitons, local fields, phonons or spin–orbit coupling", "program": "dft", "known_error": "We have no test on magnets, and in our tests on 54 other crystals with direct gaps over 1.2 eV, it missed the refractive index measured below the gap by 3% on average."}, "notes": ["In a magnet one shift for all transitions is crude, and those within an ion's own shell, which colour many such crystals, are missing.", "The onsets share the error of HSE06's gap. In our one test on a magnet of a 4d or 5d metal HSE06's gap was about 2 eV wider than the measured one, and in 44 magnetic insulators of 3d metals it missed by 0.7 eV on average.", "The remaining notes are on the crystal's structure and ground state.", "r²SCAN+U+rVV10 can choose the wrong magnetic order, or give one to a crystal that really has none.", "With a U, an order of the d orbitals can distort a crystal far more than it really does."], "caution": "Some of these results are doubtful; see the notes after them.", "structure": {"cell": {"a": 11.156, "b": 7.213, "c": 8.031, "beta": 133.89}, "sites": [["Rb", "2a", 0, 0, 0], ["Mo", "2a", 0.4746, 0, 0.6907], ["Cl", "2a", 0.45, 0, 0.3837], ["Cl", "2a", 0.4998, 0, 0.0023], ["Cl", "4b", 0.1813, 0.2675, 0.8745], ["Cl", "4b", 0.2678, 0.2317, 0.5133]], "relaxed_in": "r²SCAN+U+rVV10 (U = 2.7 eV on Mo)", "starting_structure": "a calculated one, made by putting other elements into a structure from the Materials Project or the Crystallography Open Database and relaxing it with the learned potential PET-OMat"}, "values": {"refractive_index_at_long_wavelengths": 2.12, "electronic_permittivity": 4.5, "refractive_index_at_589_nm": 2.84, "refractive_index_at_589_nm_by_polarisation": {"at 38° from b": 2.62, "at 54° from b": 2.66, "at 23° from c": 3.22}, "birefringence_at_long_wavelengths": 0.172, "birefringence_at_589_nm": 0.603, "abbe_number": null, "onset_of_direct_absorption_at_1_per_μm_eV": 1.96, "onset_above_band_gap_eV": 0.46, "onset_of_direct_absorption_at_10_per_μm_eV": 2.16, "direct_absorption_at_589_nm_per_μm": 5.8, "efficiency_of_an_ideal_solar_cell_0.5_μm_thick_by_direct_absorption_percent": 21.5}, "ground_state": {"method": "r²SCAN+U+rVV10", "program": "dft", "energy_above_hull_meV_per_atom": 28, "magnetic_order": "antiferromagnetic"}, "notes_on_the_results": {"notes": ["Every transition is moved up by 0.43 eV, which makes the least direct gap 1.52 eV, as in HSE06. The band gap in HSE06 is 1.49 eV, and without phonons nothing is absorbed between the two.", "The transition across r²SCAN+U+rVV10's least direct gap is forbidden or nearly so: its Kane energy 2|p|²/m is under 0.01 eV. No transition at that point up to 3.0 eV higher has a mean Kane energy of 1 eV.", "Direct absorption that is under 1 per μm, but can still matter in a thick piece, begins at the least direct gap of 1.52 eV.", "Some polarisation reaches 1 per μm at 1.55 eV, but from 1.68 to 1.94 eV none does, and only at 2.00 eV do they all. The first polarisation lies at 44° from a and the last at 54° from c, 79° apart. In between, the strongest absorption falls back to 0.23 per μm, at 1.89 eV.", "Up to 9 eV, the mean ε₂, smoothed by 0.1 eV, has 5 peaks, of which the lowest in energy and the most prominent are 4.7 at 2.4 eV, 3.7 at 3.1 eV, 3.9 at 5.7 eV and 3.0 at 7.2 eV.", "Light of 589 nm lies above the direct gap, so the index there is the real part of a complex one, which we haven't tested and which can change fast with the wavelength. The mean index doesn't rise from 656 nm to 486, where it is 2.53 and 2.11, so it has no Abbe number.", "Sunlight (AM1.5G) offers 29.2 mA/cm² above the band gap of 1.49 eV, of which a film 500 nm thick on a mirror, with no reflection at its front, absorbs 19.7. With only the radiative loss of a perfect absorber with that gap, a film's efficiency would be 21.5%.", "A weaker band lies below the main absorption, and the onset at 1 per μm may be either's.", "The remaining notes are on the crystal's structure and ground state.", "The crystal's relaxation began in space group F-43m with 8 atoms in the primitive cell, and didn't keep that symmetry.", "Another structure of this formula, one built by analogy with a form of CsWCl₆, in space group C2/c, lies 26 meV per atom below the crystal.", "The gap in r²SCAN+U+rVV10 may be too narrow, but a U on Mo or W can also open a gap in a crystal that is really a metal."]}, "run_times": {"this_property": ["HSE06 single point with band energies, 2 runs (16 atoms, 18 k-points, bands at 10 k-points, spin-polarised): 50 s to 2.3 min each on 16 vCPUs.", "PBEsol+U single point, 2 runs (16 atoms, 8 k-points, spin-polarised): 14 to 16 s each on 4 vCPUs (Intel Xeon).", "PBEsol+U search for the lowest filling of the orbitals (16 atoms, 8 k-points, spin-polarised, light settings): 98 s on 4 vCPUs (Intel Xeon).", "r²SCAN+U+rVV10 single point with independent-particle optics (16 atoms, 90 k-points, 158 bands, k·p interpolation between the k-points, spin-polarised): 83 s on 16 vCPUs (AMD EPYC).", "r²SCAN+U+rVV10 single point with independent-particle optics (16 atoms, 90 k-points, 1 k-point for the optics, 36 empty bands, spin-polarised): 68 s on 16 vCPUs (AMD EPYC).", "Together these used 98 vCPU-minutes."]}}